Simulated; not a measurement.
{"material": "RuAl on GaP(001)", "family": "semiconductors under one contact", "design": {"semiconductor": "GaP", "face": "(001)", "contact": "RuAl"}, "name": "RuAl on GaP(001)", "semiconductor": "GaP", "semiconductor_face": "(001)", "contact": "RuAl", "contact_structure": "CsCl type", "contact_space_group": "Pm-3m", "spin": "none, so any magnetic order is left out", "terminating_element": null, "segregated_element": null, "method": "Periodic cells of alternating semiconductor and contact, each with two interfaces and its own orientation of the contact, which takes the strain. The learned potential PET-MAD chose each cell's endings and arrangement. Our DFT code then relaxed all but the semiconductor's middle in r²SCAN (PAW, 480 eV). A barrier joins r²SCAN's Fermi level to the bulk's HSE06 band edges through the electrostatic potential in that middle, with spin–orbit coupling in the valence edge. It and the interface energy are means of the cell's two interfaces. The interface energy is against the bulk semiconductor and the strained contact, whose strain energy is the learned potential's, at the chemical potentials given, which are in the middle of any range that is left free, and against the pure element for any added atoms. That with no reservoir has each cell at the potentials that favour it least, of those that the two crystals allow. A relaxation has settled once its forces are under 0.12 eV/Å and the next step promises under 0.03 eV, or once they are under 0.35 eV/Å and two steps have gained under 0.03 eV.", "check_against_measurements": {"summary": "The calculated electron barriers were compared with 84 published values, for cleanly laid metals and a few silicides on 16 semiconductors, and their difference between two semiconductors under one contact was 0.42 eV off (root mean square), or 0.38 eV without two partly finished cases. Diamond, SiC, GaN and ZnO were then set aside, as their barriers had been 0.6 to 1.2 eV off in separate checks of changing the contact, and on the other eleven it was 0.30 eV off, against 0.58 eV for predicting none, with barriers that were 0.16 eV too low on average, and nearly 0.4 eV on ZnS, ZnTe and CdTe. The difference between two contacts on one III–V crystal was worse than predicting none, and so was that between two nitrides or other such compounds on Si or Ge. On Ge, counting a later comparison, six of the seven contacts that were calculated under 0.35 eV measure 0.49 to 0.60. The ordered alloys, InAs, GaSb, AlSb, AlP, BP, BAs, BeTe, CdSe, the polar faces of CdS, compound contacts on any of these but Si and Ge, hole barriers, interface energies and the effect of changing the face are unchecked.", "properties": {"electron barrier": {"bar": "missed, with an error in a change of 0.42 eV, against a bar of 0.40 and 1.50 for predicting no change, once two partly finished cases are counted", "least_change_taken_as_resolved": "0.45 eV"}}, "failed": {"a barrier's change between two contacts on one III–V crystal": "an error in a change of 0.22 eV, against a bar of 0.40 and 0.17 for predicting no change", "a barrier's change between two nitrides or other such compounds on Si or Ge": "an error in a change of 0.36 eV, against a bar of 0.40 and 0.26 for predicting no change"}}, "notes": ["with one cell, the barrier is that of the arrangement found, and another search could give a different one", "every interface is clean and at 0 K; the search lets the outer 3 to 4 Å of each crystal mix, which for a reactive metal can take up most or all of the contact, as that may be only 11 Å thick", "the search is short and can miss the lowest arrangement, and the barriers have no image lowering or band bending", "the k-mesh is shifted to leave out the zone's centre, so states at a band's very edge aren't sampled; a negative barrier means that the Fermi level lies in the band, and its size is rough", "VASP supplied the band edges' small steps from the k-mesh to the true extrema, and the spin–orbit shift"], "caution": "Some of these results are doubtful; see the notes after them.", "electron_barrier_eV": 1.42, "hole_barrier_eV": 0.82, "hse06_band_gap_eV": 2.23, "interface_energy_J_per_m2": 0.94, "interface_energy_with_no_reservoir_J_per_m2": 1.68, "values_are": "means over the cells", "cells_without_a_result": 0, "barrier_standard_error_eV": 0.14, "barrier_standard_error_is": "from the 0.14 eV by which such a contact's cells usually scatter", "chemical_potentials_against_the_elements_eV": {"Ga": -0.53, "P": -0.53, "Ru": -0.71, "Al": -0.71}, "cells": [{"contact_face": "(100)", "contact_strains_percent": [2.2, 2.2], "area_angstrom2": 74.3, "formula": "Al34Ga40P45Ru40", "electron_barrier_eV": 1.42, "hole_barrier_eV": 0.82, "interface_energy_J_per_m2": 0.94, "depth_of_the_deepest_atom_whose_bonding_differs_from_the_bulks_angstrom": 4.1, "k_mesh": [4, 4, 1], "largest_force_eV_per_angstrom": 0.082, "relaxation_settled": true, "thickest_mixed_layer_angstrom": 0.5, "contact_atoms": 74, "contact_atoms_over_3.6_angstrom_from_the_semiconductors": 42, "structure_from_the_learned_potential": {"lattice_angstrom": [[3.854, 7.707, 0.0], [-7.707, 3.854, 0.0], [3.458, -2.853, 36.196]], "species": ["Ru", "Ru", "Ru", "Ru", "Ru", "Ru", "Ru", "Ru", "Al", "Al", "Al", "Al", "Al", "Al", "Al", "Al", "Ru", "Ru", "Ru", "Ru", "Ru", "Ru", "Ru", "Ru", "P", "P", "P", "P", "P", "Al", "Ga", "Ga", "Ga", "Ga", "Ga", "P", "P", "P", "P", "P", "Ga", "Ga", "Ga", "Ga", "Ga", "P", "P", "P", "P", "P", "Ga", "Ga", "Ga", "Ga", "Ga", "P", "P", "P", "P", "P", "Ga", "Ga", "Ga", "Ga", "Ga", "P", "P", "P", "P", "P", "Ga", "Ga", "Ga", "Ga", "Ga", "P", "P", "P", "P", "P", "Ga", "Ga", "Ga", "Ga", "Ga", "P", "P", "P", "P", "P", "Ga", "Ga", "Ga", "Ga", "Ga", "P", "P", "P", "P", "P", "Ga", "Ga", "Ga", "Ga", "Ga", "Al", "P", "P", "P", "P", "P", "Ru", "Ru", "Ru", "Ru", "Ru", "Ru", "Ru", "Ru", "Al", "Al", "Al", "Al", "Al", "Al", "Al", "Al", "Ru", "Ru", "Ru", "Ru", "Ru", "Ru", "Ru", "Ru", "Al", "Al", "Al", "Al", "Al", "Al", "Al", "Al", "Ru", "Ru", "Ru", "Ru", "Ru", "Ru", "Ru", "Ru", "Al", "Al", "Al", "Al", "Al", "Al", "Al", "Al"], "cartesian_positions_angstrom": [[-3.197, 10.813, -14.493], [-2.227, 7.908, -14.495], [-1.264, 5.013, -14.487], [-4.152, 4.056, -14.481], [0.674, 8.875, -14.482], [-0.3, 2.125, -14.472], [-5.126, 6.949, -14.476], [1.63, 5.987, -14.468], [-1.275, 9.838, -13.17], [-3.195, 5.985, -13.163], [-4.158, 8.884, -13.136], [-0.289, 6.943, -13.136], [0.652, 4.054, -13.121], [-6.083, 5.026, -13.08], [2.595, 7.914, -13.075], [-2.211, 3.083, -13.078], [-4.135, 4.065, -11.44], [-3.189, 10.735, -11.456], [0.596, 8.833, -11.447], [-2.245, 7.89, -11.467], [-1.252, 5.091, -11.442], [-5.076, 7.008, -11.411], [-0.25, 2.149, -11.392], [1.615, 5.951, -11.342], [-1.207, 9.888, -10.498], [-3.286, 5.937, -10.421], [0.608, 4.008, -10.396], [-0.275, 6.956, -10.346], [-4.091, 8.935, -10.326], [2.544, 8.027, -10.016], [-2.206, 3.021, -9.982], [-6.1, 4.947, -9.936], [-1.8, 5.907, -8.641], [1.993, 5.466, -8.585], [-1.999, 9.651, -8.388], [2.001, 7.636, -7.628], [-1.925, 3.8, -7.625], [-5.847, 4.072, -7.571], [-5.784, 7.34, -7.477], [-1.966, 7.712, -7.235], [0.099, 7.716, -6.119], [-3.846, 3.891, -6.213], [-4.004, 7.698, -6.048], [-0.017, 0.023, -6.15], [0.031, 3.82, -6.172], [-3.854, 1.927, -4.769], [-3.854, 5.781, -4.769], [-3.854, 9.634, -4.769], [0.0, 1.927, -4.769], [0.0, 5.781, -4.769], [1.927, 5.781, -3.406], [-1.927, 1.927, -3.406], [-1.927, 5.781, -3.406], [-1.927, 9.634, -3.406], [-5.781, 5.781, -3.406], [1.927, 7.708, -2.044], [-1.927, 3.854, -2.044], [-1.927, 7.708, -2.044], [-5.781, 3.854, -2.044], [1.927, 3.854, -2.044], [-3.854, 7.708, -0.681], [0.0, 0.0, -0.681], [0.0, 3.854, -0.681], [0.0, 7.708, -0.681], [-3.854, 3.854, -0.681], [-3.854, 9.634, 0.681], [0.0, 1.927, 0.681], [0.0, 5.781, 0.681], [0.0, 9.634, 0.681], [-3.854, 5.781, 0.681], [-1.927, 5.781, 2.044], [-1.927, 9.634, 2.044], [-5.781, 5.781, 2.044], [1.927, 5.781, 2.044], [-1.927, 1.927, 2.044], [-1.927, 7.708, 3.406], [-5.781, 3.854, 3.406], [1.927, 3.854, 3.406], [1.927, 7.708, 3.406], [-1.927, 3.854, 3.406], [0.0, 3.854, 4.769], [0.0, 7.708, 4.769], [-3.854, 3.854, 4.769], [-3.854, 7.708, 4.769], [-3.854, 11.561, 4.769], [0.044, 5.783, 6.113], [-0.022, 9.622, 6.171], [-3.916, 5.778, 6.097], [-3.851, 9.66, 6.11], [0.061, 1.905, 6.17], [-1.95, 5.908, 7.342], [-1.888, 1.828, 7.472], [1.975, 5.807, 7.514], [-1.988, 9.59, 7.554], [-5.734, 5.783, 7.633], [-1.89, 3.892, 8.569], [-2.31, 7.66, 8.814], [-5.592, 7.796, 8.948], [1.833, 7.641, 8.973], [-5.829, 3.834, 9.007], [-0.013, 4.116, 9.835], [-0.329, 7.679, 9.938], [-3.689, 3.696, 9.969], [-4.618, 7.964, 11.253], [2.358, 7.046, 11.308], [-6.504, 4.091, 11.372], [-0.63, 5.951, 11.652], [-2.619, 2.163, 11.682], [-1.705, 8.997, 11.726], [-3.643, 5.165, 11.76], [0.323, 3.048, 11.83], [0.232, 7.963, 12.663], [-3.57, 9.824, 12.727], [-2.551, 6.946, 12.738], [-4.482, 3.132, 12.789], [-0.738, 1.272, 12.791], [-5.497, 6.014, 12.798], [1.161, 5.052, 12.803], [-1.685, 4.112, 12.804], [-6.49, 4.084, 14.411], [2.194, 6.981, 14.418], [-4.54, 7.958, 14.421], [-1.663, 8.926, 14.452], [-0.684, 6.03, 14.47], [-2.624, 2.159, 14.475], [-3.579, 5.071, 14.502], [0.265, 3.148, 14.502], [0.271, 7.95, 15.803], [-3.589, 9.879, 15.809], [-2.619, 6.999, 15.815], [-5.513, 6.024, 15.821], [-0.694, 1.196, 15.82], [-4.556, 3.135, 15.823], [-1.661, 4.098, 15.835], [1.243, 5.066, 15.834], [-6.477, 4.097, 17.307], [-1.659, 8.917, 17.311], [-2.624, 2.169, 17.316], [2.196, 6.989, 17.308], [-4.546, 7.949, 17.307], [-3.588, 5.065, 17.321], [-0.695, 6.027, 17.316], [0.269, 3.131, 17.321], [-3.585, 9.878, 18.763], [-2.622, 6.989, 18.767], [0.267, 7.952, 18.762], [1.234, 5.061, 18.767], [-5.513, 6.022, 18.772], [-4.551, 3.133, 18.767], [-1.661, 4.097, 18.77], [-0.695, 1.204, 18.767], [-6.475, 4.093, 20.226], [-1.661, 8.916, 20.223], [-2.622, 2.172, 20.226], [2.196, 6.988, 20.212], [-4.545, 7.95, 20.218], [-3.586, 5.06, 20.222], [-0.698, 6.025, 20.217], [0.263, 3.132, 20.213]]}, "structure_relaxed_in_r2scan": {"lattice_angstrom": [[3.854, 7.707, 0.0], [-7.707, 3.854, 0.0], [3.439, -2.841, 36.146]], "species": ["Ru", "Ru", "Ru", "Ru", "Ru", "Ru", "Ru", "Ru", "Al", "Al", "Al", "Al", "Al", "Al", "Al", "Al", "Ru", "Ru", "Ru", "Ru", "Ru", "Ru", "Ru", "Ru", "P", "P", "P", "P", "P", "Al", "Ga", "Ga", "Ga", "Ga", "Ga", "P", "P", "P", "P", "P", "Ga", "Ga", "Ga", "Ga", "Ga", "P", "P", "P", "P", "P", "Ga", "Ga", "Ga", "Ga", "Ga", "P", "P", "P", "P", "P", "Ga", "Ga", "Ga", "Ga", "Ga", "P", "P", "P", "P", "P", "Ga", "Ga", "Ga", "Ga", "Ga", "P", "P", "P", "P", "P", "Ga", "Ga", "Ga", "Ga", "Ga", "P", "P", "P", "P", "P", "Ga", "Ga", "Ga", "Ga", "Ga", "P", "P", "P", "P", "P", "Ga", "Ga", "Ga", "Ga", "Ga", "Al", "P", "P", "P", "P", "P", "Ru", "Ru", "Ru", "Ru", "Ru", "Ru", "Ru", "Ru", "Al", "Al", "Al", "Al", "Al", "Al", "Al", "Al", "Ru", "Ru", "Ru", "Ru", "Ru", "Ru", "Ru", "Ru", "Al", "Al", "Al", "Al", "Al", "Al", "Al", "Al", "Ru", "Ru", "Ru", "Ru", "Ru", "Ru", "Ru", "Ru", "Al", "Al", "Al", "Al", "Al", "Al", "Al", "Al"], "cartesian_positions_angstrom": [[-3.183, 10.805, -14.471], [-2.213, 7.904, -14.47], [-1.249, 5.013, -14.463], [-4.137, 4.051, -14.458], [0.684, 8.865, -14.455], [-0.29, 2.119, -14.455], [-5.107, 6.949, -14.445], [1.642, 5.979, -14.428], [-1.261, 9.836, -13.159], [-3.176, 5.982, -13.149], [-4.139, 8.877, -13.117], [-0.283, 6.933, -13.125], [0.667, 4.045, -13.11], [-6.064, 5.024, -13.079], [2.612, 7.905, -13.069], [-2.203, 3.081, -13.082], [-4.111, 4.072, -11.427], [-3.16, 10.73, -11.45], [0.601, 8.823, -11.434], [-2.228, 7.884, -11.429], [-1.229, 5.065, -11.429], [-5.065, 7.011, -11.362], [-0.25, 2.136, -11.405], [1.635, 5.948, -11.304], [-1.175, 9.903, -10.477], [-3.25, 5.937, -10.396], [0.609, 3.983, -10.372], [-0.279, 6.948, -10.358], [-4.073, 8.948, -10.29], [2.584, 8.037, -10.02], [-2.207, 2.995, -9.974], [-6.083, 4.95, -9.922], [-1.818, 5.898, -8.587], [1.936, 5.52, -8.589], [-2.08, 9.624, -8.415], [1.99, 7.678, -7.64], [-1.921, 3.779, -7.632], [-5.854, 4.051, -7.582], [-5.79, 7.365, -7.505], [-1.963, 7.718, -7.205], [0.104, 7.719, -6.108], [-3.859, 3.878, -6.219], [-4.017, 7.7, -6.045], [-0.024, 0.021, -6.154], [0.033, 3.817, -6.174], [-3.854, 1.927, -4.769], [-3.854, 5.781, -4.769], [-3.854, 9.634, -4.769], [0.0, 1.927, -4.769], [0.0, 5.781, -4.769], [1.927, 5.781, -3.406], [-1.927, 1.927, -3.406], [-1.927, 5.781, -3.406], [-1.927, 9.634, -3.406], [-5.781, 5.781, -3.406], [1.927, 7.708, -2.044], [-1.927, 3.854, -2.044], [-1.927, 7.708, -2.044], [-5.781, 3.854, -2.044], [1.927, 3.854, -2.044], [-3.854, 7.708, -0.681], [0.0, 0.0, -0.681], [0.0, 3.854, -0.681], [0.0, 7.708, -0.681], [-3.854, 3.854, -0.681], [-3.854, 9.634, 0.681], [0.0, 1.927, 0.681], [0.0, 5.781, 0.681], [0.0, 9.634, 0.681], [-3.854, 5.781, 0.681], [-1.927, 5.781, 2.044], [-1.927, 9.634, 2.044], [-5.781, 5.781, 2.044], [1.927, 5.781, 2.044], [-1.927, 1.927, 2.044], [-1.927, 7.708, 3.406], [-5.781, 3.854, 3.406], [1.927, 3.854, 3.406], [1.927, 7.708, 3.406], [-1.927, 3.854, 3.406], [0.0, 3.854, 4.769], [0.0, 7.708, 4.769], [-3.854, 3.854, 4.769], [-3.854, 7.708, 4.769], [-3.854, 11.561, 4.769], [0.05, 5.785, 6.117], [-0.023, 9.622, 6.168], [-3.906, 5.78, 6.11], [-3.846, 9.655, 6.116], [0.066, 1.906, 6.162], [-1.937, 5.926, 7.35], [-1.887, 1.824, 7.452], [1.976, 5.807, 7.521], [-1.982, 9.597, 7.558], [-5.738, 5.784, 7.633], [-1.891, 3.887, 8.546], [-2.275, 7.68, 8.849], [-5.588, 7.793, 8.958], [1.886, 7.647, 8.991], [-5.849, 3.836, 9.022], [-0.019, 4.085, 9.818], [-0.263, 7.693, 9.938], [-3.704, 3.721, 9.931], [-4.624, 7.957, 11.261], [2.362, 7.023, 11.331], [-6.537, 4.107, 11.388], [-0.633, 5.957, 11.637], [-2.629, 2.181, 11.708], [-1.745, 9.009, 11.725], [-3.649, 5.139, 11.751], [0.34, 3.032, 11.81], [0.22, 7.966, 12.636], [-3.589, 9.841, 12.762], [-2.562, 6.954, 12.707], [-4.514, 3.125, 12.792], [-0.752, 1.288, 12.787], [-5.494, 6.016, 12.795], [1.149, 5.046, 12.796], [-1.697, 4.116, 12.778], [-6.498, 4.092, 14.43], [2.181, 6.984, 14.433], [-4.549, 7.954, 14.436], [-1.675, 8.923, 14.46], [-0.696, 6.028, 14.465], [-2.633, 2.17, 14.481], [-3.584, 5.066, 14.504], [0.261, 3.151, 14.503], [0.26, 7.955, 15.777], [-3.596, 9.885, 15.808], [-2.622, 6.995, 15.8], [-5.522, 6.023, 15.81], [-0.705, 1.205, 15.809], [-4.561, 3.136, 15.814], [-1.666, 4.102, 15.824], [1.23, 5.07, 15.823], [-6.481, 4.105, 17.286], [-1.666, 8.914, 17.288], [-2.632, 2.168, 17.292], [2.183, 6.995, 17.284], [-4.552, 7.945, 17.284], [-3.598, 5.072, 17.3], [-0.7, 6.036, 17.292], [0.27, 3.135, 17.298], [-3.593, 9.881, 18.741], [-2.627, 6.992, 18.751], [0.26, 7.958, 18.75], [1.228, 5.066, 18.748], [-5.519, 6.026, 18.765], [-4.557, 3.136, 18.749], [-1.666, 4.102, 18.748], [-0.702, 1.21, 18.742], [-6.486, 4.096, 20.214], [-1.671, 8.917, 20.212], [-2.622, 2.18, 20.214], [2.193, 6.997, 20.199], [-4.546, 7.956, 20.207], [-3.587, 5.061, 20.212], [-0.706, 6.029, 20.206], [0.252, 3.135, 20.202]]}}], "notes_on_the_results": {"notes": ["in cell 1 the two interfaces together are rich in the semiconductor's anions, as the search could choose among a face's endings and add atoms; a real contact with fewer to draw on could have another barrier", "the search could add or remove atoms at the chemical potentials given, as if from a reservoir, and the interface energy includes what that gained; had the two crystals been their only source, with pure elements left over, the same cells would give 1.68 J/m², or less if those elements reacted in turn"]}, "run_times": ["structure search with the learned potential PET-MAD, 5 runs (124 to 205 atoms): 583 to 1,234 s each on 16 vCPUs (AMD EPYC).", "r²SCAN relaxation in our DFT code (159 atoms): 189 s on 16 vCPUs (AMD EPYC).", "r²SCAN single point in our DFT code (159 atoms): 784 s on 16 vCPUs (AMD EPYC)."]}